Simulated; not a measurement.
{"formula": "CeAg2Sc2S6", "space_group": "C2/m", "property": "electric field gradients and quadrupole couplings", "method": {"name": "r²SCAN", "program": "dft", "known_error": "In our tests on 74 crystals, 83 quadrupole couplings of various elements lay typically 10% from the measured ones, and within 25% four times in five, though small ones can be far off."}, "notes": ["The gradients are for atoms at rest. Vzz is the tensor's principal value of largest size. A coupling is the size of eQVzz/h, for the isotope's tabulated quadrupole moment Q (Stone, IAEA, INDC(NDS)-0833, 2021). A site's number counts its element's sites in the structure's order.", "Spin–orbit coupling is left out, which can move the gradients at and beside Ce. In our tests it moved some heavy elements' by next to nothing, and Bi's in Bi₂Se₃ by over half.", "The remaining notes are on the crystal's structure and ground state.", "r²SCAN leaves the 4f electron of trivalent Ce at the Fermi level, which can make an insulator a metal. A partly filled 4f shell has several states in r²SCAN, and a calculation can end in one that is up to 0.1 eV per atom above the lowest.", "r²SCAN puts Cu's and Ag's filled d levels too high, so such a compound's gap is typically 0.6 to 1.1 eV too narrow, and can close."], "caution": "Some of these results are doubtful; see the notes after them.", "structure": {"cell": {"a": 6.638, "b": 11.645, "c": 6.428, "beta": 101.24}, "sites": [["Ag", "4g", 0, 0.13, 0], ["Ce", "2c", 0, 0, 0.5], ["Sc", "4h", 0, 0.3345, 0.5], ["S", "4i", 0.3037, 0, 0.2735], ["S", "8j", 0.2137, 0.1759, 0.7241]], "relaxed_in": "r²SCAN", "starting_structure": "a calculated one from the Alexandria database"}, "values": {"sites": {"Ag": {"Vzz_1e21_V_per_m2": -8.93, "asymmetry": 0.52}, "Ce": {"Vzz_1e21_V_per_m2": 10.3, "asymmetry": 0.25}, "Sc": {"Vzz_1e21_V_per_m2": 1.06, "asymmetry": 0.37, "Vzz_axis": "at 80° to its shortest bond (to S)", "isotope": "45Sc", "quadrupole_coupling_size_MHz": 5.63, "highest_NQR_line_MHz": 1.19}, "S1": {"Vzz_1e21_V_per_m2": 3.92, "asymmetry": 0.93, "isotope": "33S", "quadrupole_coupling_size_MHz": 6.58, "highest_NQR_line_MHz": 3.74}, "S2": {"Vzz_1e21_V_per_m2": 4.0, "asymmetry": 0.02, "isotope": "33S", "quadrupole_coupling_size_MHz": 6.7, "highest_NQR_line_MHz": 3.35}}}, "ground_state": {"method": "r²SCAN", "program": "dft", "energy_above_hull_meV_per_atom": 42, "magnetic_order": "none"}, "notes_on_the_results": {"notes": ["Where the asymmetry is near 1, Vzz's sign and axis say little.", "The remaining notes are on the crystal's structure and ground state.", "Its Ce comes out tetravalent, with no moment, which is doubtful in a compound without N, O, F or Cl: in our tests Ce was trivalent in all 30 such compounds that had a gap and a measured structure, though most of their formulas ask for that. So the real crystal, if it exists, may have moments on Ce, and then a narrower gap or none, whatever the method's usual error."]}, "run_times": {"this_property": ["r²SCAN single point with electric field gradients (11 atoms, 192 k-points): 57 s on 4 vCPUs (Intel Xeon)."]}}